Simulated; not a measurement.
{"formula": "Ca2Al2Se5", "space_group": "P-3m1", "property": "one free layer's structure and bands, and the energy to peel it off the crystal", "method": {"name": "r²SCAN+rVV10, with HSE06 for the gap that is marked so", "program": "dft", "known_error": "In our tests its exfoliation energies lay within the wide scatter of measurements for three crystals and 35% under the one measurement for a fourth, the gaps of 11 monolayers were on average a fifth narrower than tunnelling spectra give on a substrate (which itself narrows them), and the ionisation energies of three dichalcogenides were within 0.15 eV of the usual values on a substrate, so that with the narrow gaps their affinities came out 0.4 to 0.6 eV too large, while wide-gap BN's ionisation energy was 1.5 eV too small. Those tests were all without HSE06."}, "notes": ["The layer's values leave out spin–orbit coupling.", "The shortest contact between the crystal's layers is Se–Se.", "The layer was relaxed with about 14 Å of vacuum between its images, keeping its symmetry, and wasn't tested for distortions or unstable vibrations. Its cell is converged to about 0.3% by its stress, with any steps made between relaxations in fixed cells.", "The space group and the ground state are the bulk crystal's, as are the sizes of the errors in the later notes, though their warnings about the method hold for the layer too.", "The remaining notes are on the crystal's structure and ground state.", "The gap in r²SCAN+rVV10 is typically 20 to 30% too narrow, by our tests."], "caution": "Some of these results are doubtful; see the notes after them.", "structure": {"free_layer": {"layer_group_in_its_standard_setting": "p-3m1", "cell": {"a": 4.006, "b": 4.006, "gamma": 120.0}, "columns": ["element", "x", "y", "height_Å"], "atoms": [["Ca", 0.3333, 0.6667, -1.76], ["Ca", 0.6667, 0.3333, 1.76], ["Al", 0.6667, 0.3333, -5.699], ["Al", 0.3333, 0.6667, 5.699], ["Se", 0.3333, 0.6667, -6.696], ["Se", 0.6667, 0.3333, -3.421], ["Se", 0.0, 0.0, 0.0], ["Se", 0.3333, 0.6667, 3.421], ["Se", 0.6667, 0.3333, 6.696]], "relaxed_in": "r²SCAN+rVV10"}, "bulk_crystal": {"cell": {"a": 4.006, "c": 16.669}, "sites": [["Ca", "2d", "1/3", "2/3", 0.1056], ["Al", "2d", "1/3", "2/3", 0.6582], ["Se", "1a", 0, 0, 0], ["Se", "2d", "1/3", "2/3", 0.4013], ["Se", "2d", "1/3", "2/3", 0.7949]], "relaxed_in": "r²SCAN+rVV10", "starting_structure": "a guess, made by putting other elements into another crystal's structure, and relaxing or resizing it with learned potentials"}}, "values": {"exfoliation_energy_meV_per_Å2": 14.7, "exfoliation_energy_meV_per_atom": 23, "layer_band_gap_eV": 1.46, "layer_gap_is_direct": true, "layer_valence_top_at": "Γ", "layer_conduction_bottom_at": "Γ", "layer_band_gap_hse06_eV": 1.81, "layer_ionisation_energy_eV": 5.34, "layer_electron_affinity_eV": 3.87, "layer_magnetic_order": "none", "layer_thickness_between_outermost_nuclei_Å": 13.39, "layer_strain_when_freed_percent": 0.0, "layer_spacing_in_the_crystal_Å": 16.67, "shortest_contact_between_layers_Å": 4.02}, "ground_state": {"method": "r²SCAN+rVV10", "program": "dft", "energy_above_hull_meV_per_atom": 85, "magnetic_order": "none"}, "notes_on_the_results": {"notes": ["Where the edges lie is less sure than the gap, since other valleys may come close.", "In HSE06, by the DFT code, at the same positions and without spin–orbit coupling, the layer's gap is 1.81 eV, direct or nearly so. The crystal's gap in HSE06 is 1.69 eV."]}, "run_times": {"this_property": ["r²SCAN+rVV10 single point, 6 runs (9 atoms): from 8 s to 16 s (both of those: 72 k-points) on 4 vCPUs (AMD EPYC), summing to 61 s.", "r²SCAN+rVV10 relaxation in a fixed cell, 2 runs (9 atoms, 36 k-points, cell with vacuum): 11 s (4 steps) and 12 s (5 steps) on 4 vCPUs (AMD EPYC).", "r²SCAN+rVV10 single point with band energies, 2 runs (9 atoms, 36 k-points, cell with vacuum): 10 s (bands at 8 k-points) and 19 s (bands at 32 k-points) on 4 vCPUs (AMD EPYC).", "HSE06 single point with band energies (9 atoms, 49 k-points, bands at 1 k-point, cell with vacuum): 19 s on 16 vCPUs (AMD EPYC).", "HSE06 single point (9 atoms, 98 k-points): 21 s on 16 vCPUs (AMD EPYC).", "Together these used 18 vCPU-minutes."]}}